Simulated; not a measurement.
{"formula": "K14In4O13", "space_group": "P2_1/c", "property": "refractive index and optical absorption", "method": {"name": "r²SCAN by independent particles, moved to HSE06's gap, without excitons, local fields, phonons or spin–orbit coupling", "program": "dft", "known_error": "In our tests on 54 crystals with direct gaps over 1.2 eV, it missed the refractive index measured below the gap by 3% on average, while Abbe numbers were about a quarter too high, and absorption near the edge was often only half the measured."}, "notes": ["The onsets share the error of HSE06's gap. In our tests on 31 oxides and halides of Zn, Cd, Ga, In, Ge, Sn or Sb, HSE06's gap was nearly always narrower than the measured one, by 0.55 eV on average.", "The remaining notes are on the crystal's structure and ground state.", "The gap of an oxide of Zn, Cd, In or tetravalent Sn in r²SCAN is often half the real one."], "structure": {"cell": {"a": 6.82, "b": 31.302, "c": 6.832, "beta": 119.04}, "sites": [["K", "4e", 0.2087, 0.2181, 0.4453], ["K", "4e", 0.215, 0.6129, 0.9593], ["K", "4e", 0.2248, 0.7256, 0.9405], ["K", "4e", 0.2292, 0.5009, 0.959], ["K", "4e", 0.2485, 0.111, 0.4581], ["K", "4e", 0.3429, 0.5527, 0.5015], ["K", "4e", 0.3641, 0.1574, 0.0041], ["In", "4e", 0.1592, 0.6659, 0.5014], ["In", "4e", 0.172, 0.0552, 0.9993], ["O", "2a", 0, 0, 0], ["O", "4e", 0.031, 0.6043, 0.4966], ["O", "4e", 0.0654, 0.2103, 0.0005], ["O", "4e", 0.1827, 0.6724, 0.214], ["O", "4e", 0.181, 0.057, 0.7064], ["O", "4e", 0.4584, 0.67, 0.7931], ["O", "4e", 0.4712, 0.0575, 0.2883]], "relaxed_in": "r²SCAN", "starting_structure": "a calculated one from the Materials Project"}, "values": {"refractive_index_at_long_wavelengths": 1.69, "electronic_permittivity": 2.87, "refractive_index_at_589_nm": 1.74, "refractive_index_at_589_nm_by_polarisation": {"at 6° from a": 1.74, "along b": 1.74, "nearly perpendicular to the ab plane": 1.75}, "birefringence_at_long_wavelengths": 0.015, "birefringence_at_589_nm": 0.015, "abbe_number": 18, "onset_of_direct_absorption_at_1_per_μm_eV": 3.4, "onset_above_band_gap_eV": 0.1, "onset_of_direct_absorption_at_10_per_μm_eV": 3.96, "direct_absorption_at_589_nm_per_μm": 0, "efficiency_of_an_ideal_solar_cell_0.5_μm_thick_by_direct_absorption_percent": 1.8}, "ground_state": {"method": "r²SCAN", "program": "dft", "energy_above_hull_meV_per_atom": 5, "magnetic_order": "none"}, "notes_on_the_results": {"notes": ["Every transition is moved up by 0.91 eV, which makes the least direct gap 3.31 eV, as in HSE06. That is also its band gap.", "The transition across r²SCAN's least direct gap, at Γ, is weak: its Kane energy 2|p|²/m is 0.51 eV, as a mean over polarisations. That is summed over the 4 transitions within about 0.03 eV of the lowest. The first transition at that point whose mean Kane energy is 1 eV or more lies 0.19 eV higher.", "Some polarisation reaches 1 per μm at 3.33 eV, and at 3.49 eV all of them do, a spread of 0.16 eV. The first polarisation lies at 19° from a and the last along b, 90° apart.", "Up to 10 eV, the mean ε₂, smoothed by 0.1 eV, has peaks of 1.5 at 4.9 eV and 2.4 at 8.1 eV."]}, "run_times": {"this_property": ["HSE06 single point with band energies (62 atoms, 9 k-points, bands at 1 k-point): 58 s on 32 vCPUs (Intel Xeon).", "r²SCAN single point with independent-particle optics (62 atoms, 16 k-points, 498 bands, k·p interpolation between the k-points): 3.0 min on 16 vCPUs (Intel Xeon).", "r²SCAN single point with independent-particle optics (62 atoms, 16 k-points, 1 k-point for the optics, 99 empty bands): 57 s on 16 vCPUs (AMD EPYC).", "Together these used 94 vCPU-minutes."]}}